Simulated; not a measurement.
{"property": "core-level binding energies and their shifts (XPS)", "surface": "Ir(111), with a quarter layer of O in fcc hollows (2×2)", "species": "BF3 (boron trifluoride), adsorbed whole. Its B is bonded to 1 O of the surface; 1 of its F is bonded to 1 Ir of the surface. Within the slab 1 Ir–O bond opened.", "structure_from": "r²SCAN+rVV10 in our DFT code relaxed it, after a search with a learned potential. It's a structure in which the adsorbate stays whole, but not the lowest. In that functional it lies at -0.51 eV from the clean slab and the free adsorbate.", "series": ["Core levels after adsorption of compounds of B on Ir(111), with a quarter layer of O in fcc hollows (2×2), changing the ligands", "Core levels after adsorption of the compounds MF3 on Ir(111), with a quarter layer of O in fcc hollows (2×2), changing the central atom M", "Core levels after adsorption of BF3 on metals with adsorbed O, changing the metal, with its usual cover of O"], "slab": "The slab was cut from the bulk crystal, with 4 atomic layers. The lowest 2 are held at the bulk's places. Here its cell has 64 Ir, 4 O, B and 3 F in all, on 1.02 nm², which makes 0.98 of the added species per nm².", "definition": "A binding energy is the energy that takes one electron out of that atom's core shell, with the other electrons relaxed and the nuclei held, as in the main line of an X-ray photoelectron spectrum (XPS). It counts from the Fermi level. For a shift from a gas, the clean face's work function is added. A shift is this line less the other, so that a positive one is a higher binding energy. Its initial-state part is the change in the depth of the shell's Kohn–Sham level without a hole, and its final-state part is the rest, which is negative where the hole is better screened. Satellites, multiplets and vibrations are left out.", "method": "Plane-wave PAW DFT in VASP 6.6.1, in r²SCAN, RPBE and PBEsol, all on that one structure, with a cutoff of 450 eV, real-space projectors, Gaussian smearing of 0.15 eV, a shifted 3×3 mesh, and the Coulomb kernel cut off across the vacuum. The PAW files are Ir, O, B and F. Each energy is the difference of two self-consistent total energies, with and without the hole (ΔSCF). The hole is spherical and has no spin, and the rest of the core is frozen. The runs have no spin. The electron goes to the Fermi level. Our own classical correction, for a charge and its mirror image with the calculated dipole, takes out the repulsion of the hole's periodic images. Charges are Bader's, from critic2, and count the hole's own. They're only a rough guide to a shift, since a hole makes its atom's basin swell, and the border between two atoms of one element moves easily. So a species' gain of Bader electrons overstates what the hole draws from the slab, most of all where its atom is bonded to the surface. A bond here is a distance within about 0.4 Å of the sum of two covalent radii.", "scale": "The calculation gives only differences, so each functional is made to match one measured line of each element, which no shift depends on: B 1s at 199.98 eV in BCl3 gas (as given by Beach, 1985); F 1s at 694.31 eV in HF gas (as given by Beach, 1985); Ir 4f7/2 at 60.8 eV from the Fermi level in iridium (as given by the X-Ray Data Booklet); O 1s at 539.9 eV in H2O gas (as given by Ozaki et al., 2016).", "known_errors": "Our lab check was on faces of metals, clean and with atoms or small molecules. r²SCAN missed 19 measured shifts of the substrate's own top atoms by 0.07 eV on average, or 20% of their mean size (RPBE by 0.06 eV and PBEsol by 0.06 eV), and by 0.1 at most, and had the right sign in 15 of the 15 of 0.2 eV or more. It missed 34 binding energies by 0.20 eV on average, or 0.05% (RPBE by 0.26 eV and PBEsol by 0.27 eV), and by 0.7 at most. In a change of those from one species or surface to another it missed by 0.29 eV, or 23% of the changes' mean size. That met our own marks. It had no case like this one, with such a species on this sort of substrate, so these values' errors may be larger. On the molecules by which we chose the PAW files, r²SCAN's shifts differed on average from those of all-electron PySCF, whose whole core relaxes, by 0.10 eV for B (3%; 5 molecules; 0.12 eV in the final-state part alone), 0.03 eV for F (3%; 8 molecules; 0.01 eV in the final-state part alone) and 0.03 eV for O (2%; 8 molecules; 0.05 eV in the final-state part alone). No all-electron calculation has tested the frozen core of Ir. In tests on Al, Cu or Ru, a line moved by 0.02 eV on average and 0.07 at most with the holes twice as far apart, at the same coverage (6 holes, in PBEsol); by 0.01 eV on average and 0.02 at most with a finer k-mesh (6 holes, in PBEsol); by 0.04 eV on average and 0.14 at most with a cutoff of 600 eV and exact projectors (6 holes, in r²SCAN). At the top of a tall species the holes' distance moved one by 0.11 eV. No thicker slab of a metal was tested. No shift of a surface species from a free molecule was checked against measurements, and such a one also has the error of the face's vacuum level. The lines are for this coverage, and include the field of the species in the other cells. In three PBEsol tests outside metals, a quarter of the coverage moved a line by 0.14 to 0.37 eV, or 14 to 27% of the species' change to the vacuum level. A line also depends on its structure: bonds 0.02 Å shorter moved one molecule's Hf 4f by 0.22 eV.", "substrate": {"about": "Its own lines are of a hole in a supercell of 64 atoms of the bulk crystal, at the slab's calculated lattice. The scales' crystals have lattices of their own, so even a pure metal's line can differ a little from the one that sets its scale.", "binding_energy_eV": {"Ir 4f7/2": {"r²SCAN": 60.81, "RPBE": 60.81, "PBEsol": 60.81}}, "clean_face's_work_function_eV": {"r²SCAN": 5.71, "RPBE": 5.47, "PBEsol": 5.73}, "work_function_with_the_species_in_r²SCAN_eV": 6.72}, "lines": [{"line": "B 1s", "atom": "B1", "which_is": "B in BF3, bonded to 3 F, and to O of the surface", "atoms_like_it_with_itself": 1, "bond_lengths_ang": {"F": [1.35, 1.35, 1.52], "surface O": [1.5]}, "height_over_the_clean_face's_outermost_heavy_atom_ang": 1.5, "binding_energy_eV": {"r²SCAN": 192.4, "RPBE": 192.59, "PBEsol": 192.4}, "shifts": [{"from": "free BF3's B bonded to 3 F", "eV": {"r²SCAN": -4.8, "RPBE": -4.71, "PBEsol": -4.61}, "initial-state_part_in_r²SCAN_eV": -1.29, "final-state_part_in_r²SCAN_eV": -3.51}], "in_r²SCAN": {"bader_charge_without_and_with_the_hole_e": [2.45, 2.25], "species'_gain_of_bader_electrons_with_the_hole": 0.63, "correction_for_the_hole's_images_already_included_eV": -0.09}}, {"line": "F 1s", "atom": "F2", "which_is": "F in BF3, bonded to B, and to Ir of the surface", "atoms_like_it_with_itself": 1, "bond_lengths_ang": {"B": [1.52], "surface Ir": [2.13]}, "height_over_the_clean_face's_outermost_heavy_atom_ang": 0.9, "binding_energy_eV": {"r²SCAN": 684.33, "RPBE": 684.34, "PBEsol": 684.42}, "shifts": [{"from": "free BF3's F bonded to B", "eV": {"r²SCAN": -4.76, "RPBE": -4.81, "PBEsol": -4.63}, "initial-state_part_in_r²SCAN_eV": -0.71, "final-state_part_in_r²SCAN_eV": -4.05}], "in_r²SCAN": {"bader_charge_without_and_with_the_hole_e": [-0.75, -0.05], "species'_gain_of_bader_electrons_with_the_hole": 0.29, "correction_for_the_hole's_images_already_included_eV": -0.05}}, {"line": "F 1s", "atom": "F3", "which_is": "F in BF3, bonded to B", "atoms_like_it_with_itself": 2, "bond_lengths_ang": {"B": [1.35]}, "height_over_the_clean_face's_outermost_heavy_atom_ang": 2.2, "binding_energy_eV": {"r²SCAN": 684.6, "RPBE": 684.69, "PBEsol": 684.68}, "shifts": [{"from": "free BF3's F bonded to B", "eV": {"r²SCAN": -4.49, "RPBE": -4.46, "PBEsol": -4.37}, "initial-state_part_in_r²SCAN_eV": -2.09, "final-state_part_in_r²SCAN_eV": -2.4}], "in_r²SCAN": {"bader_charge_without_and_with_the_hole_e": [-0.83, -0.01], "species'_gain_of_bader_electrons_with_the_hole": 0.22, "correction_for_the_hole's_images_already_included_eV": -0.21}}, {"line": "Ir 4f7/2", "atom": "Ir4", "which_is": "surface Ir bonded to 9 Ir, and to F of the species", "atoms_like_it_with_itself": 1, "bond_lengths_ang": {"Ir": "2.66 to 2.74", "species F": [2.13]}, "height_over_the_clean_face's_outermost_heavy_atom_ang": -1.3, "binding_energy_eV": {"r²SCAN": 60.51, "RPBE": 60.51, "PBEsol": 60.53}, "shifts": [{"from": "the substrate's own line", "eV": {"r²SCAN": -0.3, "RPBE": -0.3, "PBEsol": -0.28}, "initial-state_part_in_r²SCAN_eV": -0.31, "final-state_part_in_r²SCAN_eV": 0.01}], "in_r²SCAN": {"bader_charge_without_and_with_the_hole_e": [0.19, 0.01], "correction_for_the_hole's_images_already_included_eV": 0.0}}, {"line": "O 1s", "atom": "O5", "which_is": "surface O bonded to 2 Ir, and to B of the species", "atoms_like_it_with_itself": 1, "bond_lengths_ang": {"Ir": [2.07, 2.08], "species B": [1.5]}, "height_over_the_clean_face's_outermost_heavy_atom_ang": 0.3, "binding_energy_eV": {"r²SCAN": 529.89, "RPBE": 530.01, "PBEsol": 530.21}, "in_r²SCAN": {"bader_charge_without_and_with_the_hole_e": [-1.11, -0.79], "correction_for_the_hole's_images_already_included_eV": -0.01}}], "agreement_of_the_functionals": {"shifts_whose_sign_they_agree_on": 4, "shifts_whose_sign_they_disagree_on": 0, "their_mean_span": "0.13 eV, or 4% of the shifts' mean size"}, "clean_face's_top_atoms'_binding_energies_in_r²SCAN_eV": ["O bonded to 3 Ir, 0.0 Å deep: 530.22", "Ir bonded to O and 9 Ir, 1.2 Å deep: 60.71", "Ir bonded to 9 Ir, 1.3 Å deep: 60.08", "Ir bonded to 12 Ir, 3.4 Å deep: 60.88"], "structure": {"about": "In Å, with z along the outward normal. The atoms with lines are numbered, and the rest of the species and the slab's nearest atoms follow.", "cell_ang": [[10.844, 0.0, 0.0], [-5.422, 9.391, 0.0], [0.0, 0.0, 21.0]], "atoms": ["B1 0.00 0.00 0.00", "F2 -0.02 1.39 -0.62", "F3 -1.14 -0.13 0.70", "Ir4 -0.01 1.59 -2.74", "O5 0.00 -0.96 -1.15", "F 1.16 -0.11 0.67", "Ir 1.35 -0.75 -2.70", "Ir -1.37 -0.75 -2.70", "Ir 1.34 2.36 -4.90", "Ir -1.35 2.36 -4.91", "Ir -0.01 0.03 -4.92", "Ir 1.30 3.99 -2.67", "Ir -1.32 3.99 -2.67", "Ir -2.74 1.53 -2.68", "Ir 2.73 1.54 -2.68", "Ir -0.01 -3.18 -2.78", "O -2.70 3.15 -1.46", "O 2.68 3.15 -1.45"]}, "run_times": ["the ground state of a slab in VASP, in PBEsol and then RPBE and then r²SCAN (72 atoms): 2,683 s on 16 vCPUs (AMD EPYC).", "a core hole of a slab in VASP, in PBEsol and then RPBE and then r²SCAN, 5 runs (72 atoms): 1,484 to 2,709 s each on 16 vCPUs (AMD EPYC)."]}